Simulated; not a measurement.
{"formula": "Fr2OsF6", "space_group": "P-3m1", "property": "effective masses", "method": {"name": "r²SCAN without spin–orbit coupling or phonons, as the bare bands' conductivity masses, averaged over each edge's carriers at 300 K", "program": "The DFT code and BoltzTraP2 26.3.1"}, "notes": ["A carrier's mass is the harmonic mean over directions.", "The distance to the next band is the least at one k-point, among the states within 0.1 eV of the edge.", "The masses are averaged over magnetic domains.", "Spin–orbit coupling on its heavy atoms can change the masses markedly.", "The moments are held in their order, which a real crystal may have lost at 300 K. Another order, even of nearly the same energy, can halve or double a heavy mass.", "Values are capped at 50 mₑ. A heavier mass is only rough, and the interpolation's noise can make it far too light.", "The remaining notes are on the crystal's structure and ground state.", "Nearly all the compounds of Fr from which the hull is built are copies of like elements' compounds, so a missing competing phase is likelier than usual.", "The magnetic orders were compared without spin–orbit coupling, which is strong on Os, and can change which is lowest.", "r²SCAN can choose the wrong magnetic order, or give one to a crystal that really has none."], "caution": "Some of these results are doubtful; see the notes after them.", "structure": {"cell": {"a": 6.391, "c": 5.079}, "sites": [["Fr", "2d", "1/3", "2/3", 0.2949], ["Os", "1a", 0, 0, 0], ["F", "6i", 0.1473, 0.8527, 0.7875]], "relaxed_in": "r²SCAN", "starting_structure": "a guess, made by putting other elements into another crystal's structure, with its cell estimated from like compounds, by learned potentials and a fit to DFT's volumes"}, "values": {"electron_mass_mₑ": "over 50", "electron_masses_by_direction_mₑ": {"in the ab plane": "over 50", "along c": "over 50"}, "electron_density_of_states_mass_mₑ": 27, "effective_density_of_conduction_states_at_300_K_per_cm3": 3.5e+21, "distance_to_the_next_conduction_band_of_its_spin_eV": 0.04, "hole_mass_mₑ": 48, "hole_masses_by_direction_mₑ": {"in the ab plane": 32, "along c": "over 50"}, "hole_density_of_states_mass_mₑ": 22, "effective_density_of_valence_states_at_300_K_per_cm3": 2.6e+21, "distance_to_the_next_valence_band_of_its_spin_eV": 0.6}, "ground_state": {"method": "r²SCAN", "program": "dft", "energy_above_hull_meV_per_atom": 0, "magnetic_order": "antiferromagnetic", "kind_of_order_is_decided_in_this_method": false}, "notes_on_the_results": {"notes": ["Electrons: 86 mₑ in the ab plane and 1200 along c, with a harmonic mean of 120. Their density-of-states mass, with all bands and valleys, is 26.9 mₑ. At the edge's own wavevector, the next band of its spin lies 0.08 eV higher. Among the states within 0.1 eV of the edge, that vertical distance falls to about 0.04 eV.", "Holes: 32.2 mₑ in the ab plane and 5700 along c, with a harmonic mean of 48.1. Their density-of-states mass, with all bands and valleys, is 21.9 mₑ. At the edge's own wavevector, the next band of its spin lies 0.61 eV lower. Among the states within 0.1 eV of the edge, that vertical distance falls to about 0.60 eV.", "The gap of these bands, 0.76 eV, is well under HSE06's, 2.33, so their edges may be other states than the real ones, or have other shapes.", "The magnetic cell is twice as large as the crystal's primitive cell. That folds the bands, so the next band can be the same one, brought from another wavevector.", "The remaining notes are on the crystal's structure and ground state.", "The magnetic order is undecided, since the lowest states are too close to rank with confidence.", "In its magnetic order, a distortion strains the crystal by up to 1.6% and shifts atoms by up to 0.10 Å, which is averaged out in the structure that is given.", "Without a U, the gap in r²SCAN of a compound with moments on an open d shell can be several times too narrow.", "By the formula's charges, its Os has four 5d electrons, and in an octahedron spin–orbit coupling usually leaves such an ion with no moment (J = 0). So the real crystal may well have no moments on Os, and no order of them. In our tests K₂OsBr₆ and Ba₂YIrO₆ kept their moments even with the coupling, though both are really non-magnetic (Warzanowski et al., doi:10.1103/PhysRevB.108.125120, 2023; and Hammerath et al., arXiv:1707.06027, 2017)."], "on_the_method": {"known_error": "We have no test on magnets or on bands as narrow as its electrons' and holes', whose masses depend strongly on the functional, and whose real carriers often hop as small polarons."}}, "run_times": {"this_property": ["r²SCAN single point with band energies, 5 runs (18 atoms, 192 k-points, spin-polarised): from 29 s (bands at 50 k-points) to 3.3 min (bands at 320 k-points) on 16 vCPUs, summing to 7.5 min.", "BoltzTraP2, band interpolation and Boltzmann transport (18 atoms, 6 bands, 50 irreducible k-points): 4 s on 4 vCPUs (AMD EPYC).", "Together these used 2.0 vCPU-hours."]}}